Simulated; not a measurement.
{"formula": "Sc6Ni7Al16", "space_group": "Fm-3m", "property": "phonon-limited electrical resistivity", "method": {"name": "An attempt at harmonic phonons and their coupling to each spin's electrons by linear response in PBEsol, without spin–orbit coupling", "program": "dft", "known_error": "It leaves out magnons and disorder of the spins, and in our tests it gave 0.24 to 0.79 times the measured resistivities of seven magnets that are ordered at 300 K, and Fe's current a polarisation of 21%, against 77% measured in a film (arXiv:2412.20531)."}, "notes": ["It's in PBEsol since we don't run r²SCAN's linear response on magnets."], "caution": "The crystal's structure or ground state is in some doubt; see the notes after the results.", "values": {"resistivity_300K_microohm_cm": null}, "structure": {"cell": {"a": 12.036}, "sites": [["Sc", "24e", 0.3034, 0, 0], ["Ni", "4a", 0, 0, 0], ["Ni", "24d", 0, 0.25, 0.25], ["Al", "32f", 0.1191, 0.1191, 0.1191], ["Al", "32f", 0.3328, 0.3328, 0.3328]], "relaxed_in": "r²SCAN", "starting_structure": "a calculated one from the Materials Project"}, "ground_state": {"method": "r²SCAN", "program": "dft", "energy_above_hull_meV_per_atom": 12, "magnetic_order": "ferromagnetic", "kind_of_order_is_decided_in_this_method": false}, "notes_on_the_results": {"notes": ["No value is given. PBEsol loses its moments, so the response would be of another state than the ground state's. Either state may be the real one.", "The remaining notes are on the crystal's structure and ground state.", "The magnetic order is undecided, since the lowest states are too close to rank with confidence. DFT often gives a metal weak moments that the real one lacks, so this one's may not be real."]}, "run_times": {"this_property": ["PBEsol single point, 2 runs (29 atoms): 28 s (6×6×6 k-mesh) and 30 s (3×3×3 k-mesh, spin-polarised) on 4 vCPUs (Intel Xeon).", "PBEsol single point (29 atoms, 6×6×6 k-mesh, spin-polarised): 21 s on 16 vCPUs (Intel Xeon).", "PBEsol relaxation (29 atoms, 5×5×5 k-mesh, 5 steps): 16 s on 16 vCPUs (Intel Xeon).", "Together these used 14 vCPU-minutes."]}}